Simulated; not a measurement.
{"formula": "Sr3Pd4In4", "space_group": "Immm", "property": "orbital make-up of the electronic states", "method": {"name": "r²SCAN, with Löwdin's projections of the states", "program": "our DFT code", "known_error": "In our tests on 61 crystals, our DFT code and VASP agreed within 0.05 eV on a centre and 1 point on a share nine times in ten, but another choice of orbitals often changes a share by 10 to 60% of itself, and typically moves a centre by 0.1 eV, or by 0.3 for an early metal's d and 0.7 for a metal's p."}, "notes": ["Our DFT code projects the states on free atoms' orbitals, made orthogonal by Löwdin's method, and our own script averages over energy, so counts and shares are approximate.", "A shell's centre is the mean energy of the middle 80% of its filled states, over all its element's atoms, and its marks are the means around their 10% and 90% points. Its count includes its share of the bonds, so a formally empty shell has one too.", "Energies are from the Fermi level, and states are counted down to −12 eV, or −17 for In 5s and In 5p. A shell may have gaps between its marks, so its centre is a mean and needn't be a level. Weight in a distant band can pull a mark far out, and the centre too.", "Densities of states are of both spins, and are converged to about 5%, except beside narrow peaks and in dips. Those at the Fermi level are averaged over about 0.1 eV, so beside a steep edge they take in its tail.", "The rest of the states lies in shells that aren't named, such as most elements' outer s, or in no orbital, as between the atoms. Most metals' empty p shells aren't projected on, so their neighbours' counts and shares take in part of that weight.", "The empty d shell of Sr is projected on for the shares, and not for the counts.", "The d shell of Sr is wide enough to take in part of the neighbours' states, so its weight at the Fermi level can be too high.", "These states are calculated without spin–orbit coupling, which would split In 5p."], "structure": {"cell": {"a": 4.426, "b": 7.906, "c": 15.041}, "sites": [["Sr", "2a", 0, 0, 0], ["Sr", "4j", 0.5, 0, 0.3807], ["Pd", "4h", 0, 0.1923, 0.5], ["Pd", "4i", 0, 0, 0.2185], ["In", "8l", 0, 0.3038, 0.3265]], "relaxed_in": "r²SCAN", "starting_structure": "a calculated one from the Alexandria database"}, "values": {"filled_shells": {"Pd 4d": {"electrons_per_atom": 9.5, "centre_eV": -2.83, "lower_mark_eV": -3.7, "upper_mark_eV": -2.0}, "In 5s": {"electrons_per_atom": 1.3, "centre_eV": -5.5, "lower_mark_eV": -7.6, "upper_mark_eV": -1.3}, "In 5p": {"electrons_per_atom": 2.3, "centre_eV": -2.4, "lower_mark_eV": -5.6, "upper_mark_eV": -0.3}}, "states_at_the_fermi_level_per_eV_per_atom": 0.42, "mean_states_per_eV_per_atom_in_ranges_from_the_fermi_level": {"−1.5 to 0 eV": 0.42, "−0.3 to 0 eV": 0.43, "0 to 0.3 eV": 0.41, "0 to 1.5 eV": 0.45}, "shares_at_the_fermi_level_percent": {"In 5p": 51, "Sr 4d": 20, "Pd 4d": 14, "In 5s": 5, "the rest": 10}, "states_at_the_fermi_level_per_eV_per_atom_of_its_element": {"Sr 4d": 0.31, "Pd 4d": 0.16, "In 5s": 0.058, "In 5p": 0.6}}, "ground_state": {"method": "r²SCAN", "program": "our DFT code", "energy_above_hull_meV_per_atom": 13, "magnetic_order": "none"}, "notes_on_the_results": {"notes": ["Within 1.5 eV of the Fermi level the density of states, per eV and atom and averaged over about 0.1 eV, is highest (0.57) at +1.10 eV. Within 1.5 eV of the Fermi level it is lowest (0.30) at +0.50 eV."]}, "run_times": {"this_property": ["Our DFT code, r²SCAN single point with density of states, 2 runs (11 atoms, 9×9×9 k-mesh, 16×16×16 k-mesh for the density of states): 96 to 98 s each on 16 vCPUs (AMD EPYC).", "Of these, the runs added for the analysis of the shells (methods run: r²SCAN) used 26 vCPU-minutes.", "Of these, the runs added for the analysis of the Fermi level (methods run: r²SCAN) used 26 vCPU-minutes.", "A calculation may also rest on runs that weren't added for it."]}}